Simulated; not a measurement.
{"formula": "Zr3TiZn8", "space_group": "R3m", "property": "magnetic ground state among collinear orders", "method": {"name": "r²SCAN", "program": "dft", "known_error": "On metals with no moment on V to Ni or in an f shell in our tests, it told rightly whether a magnet has a net moment or is an antiferromagnet in 4 of 7, gave moments to 7 of 18 that have no magnetic order, and made weak magnets' moments several times too large. Its competing phases and elements may have used any of our builds. Put on one zero, their energies agreed within 0.13 meV per atom in nine of ten, but about one magnetic run in fifty ended in another state."}, "notes": ["The moments are spins alone, and a site's is that within a sphere whose radius is about 0.4 of its atom's shortest bond.", "A label such as Zr1 counts that element's sites, in the structure's order.", "The polarisation is averaged over about 0.1 eV.", "r²SCAN can give a metal moments that are too large, or that the real one lacks, and can choose the wrong order."], "caution": "Some of these results are doubtful; see the notes after them.", "structure": {"cell": {"a": 5.154, "c": 25.272}, "sites": [["Zr", "3a", 0, 0, 0], ["Zr", "3a", 0, 0, 0.1264], ["Zr", "3a", 0, 0, 0.5036], ["Ti", "3a", 0, 0, 0.6267], ["Zn", "3a", 0, 0, 0.3142], ["Zn", "3a", 0, 0, 0.814], ["Zn", "9b", 0.167, 0.833, 0.3968], ["Zn", "9b", 0.1665, 0.8335, 0.8981]], "relaxed_in": "r²SCAN", "starting_structure": "a calculated one from the Materials Project"}, "values": {"magnetic_order": "ferromagnetic", "kind_of_order_is_decided_in_this_method": true, "net_moment_μB_per_formula_unit": 4.68, "magnetisation_T": 0.28, "site_moments_μB": {"Zr1": 0.52, "Zr2": 0.67, "Zr3": 0.63, "Ti": 1.37}, "spin_polarisation_at_fermi_level_percent": 17, "list_of_orders": [{"order": "parallel spins", "energy_meV_per_magnetic_atom": 0}, {"order": "spins opposed in all of the Ti–Zr3 pairs at 3.11 Å, none of the Ti–Zr1 pairs at 3.14 Å and none of the Zr1–Zr2 pairs at 3.20 Å", "energy_meV_per_magnetic_atom": 35}, {"order": "spins opposed in none of the Ti–Zr3 pairs at 3.11 Å, none of the Ti–Zr1 pairs at 3.14 Å and all of the Zr1–Zr2 pairs at 3.20 Å", "energy_meV_per_magnetic_atom": 59}]}, "ground_state": {"method": "r²SCAN", "program": "dft", "energy_above_hull_meV_per_atom": 2}, "notes_on_the_results": {"notes": ["By their coarse meshes of k-points, the list's energies can be several meV off.", "This is the lowest state found from 34 collinear starts. The list's distances and energies, per Ti, are from rougher runs with fewer k-points, on the structure relaxed from parallel spins. With the two compared states relaxed and with the full k-points, the best other state lies 26 meV per Ti higher. Most of the moment lies outside the spheres of the atoms that count as magnetic, so these energies aren't couplings between those atoms' spins. The list leaves out further states, from +81 up."]}}